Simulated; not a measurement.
{"material": "amorphous Si₀.₈La₀.₂O₁.₉ on 4H-SiC", "family": "amorphous insulators on GaN and silicon carbide", "design": {"channel": "4H-SiC", "host": "Si", "guest": "La", "share": 0.2, "nitrogen": 0}, "what": "band alignment of amorphous Si₀.₈La₀.₂O₁.₉ on 4H-SiC(0001)", "method": "The line-up is the mean of 10 stacks in r²SCAN, and the insulator's edges are the median of 6 vibrating cells in dielectric-dependent PBE0. All were quenched with the learned potential PET-MAD. The channel's edges are HSE06's, with spin–orbit coupling. The code is our DFT code, but for the channel's lattice and spin–orbit shift and the permittivity, which are VASP's. The interfaces are abrupt, with no interlayer. A stack has a gap if r²SCAN gives it over 0.3 eV at its one k-point. The others are averaged in, and the barriers are unsound if they are the majority. The optical permittivity is from r²SCAN in VASP.", "check_against_measurements": {"summary": "Barriers for holes were compared with 18 photoemission values from three groups, mostly of simple oxides on GaN. A change of insulator within one group's values was 0.63 eV off, against 1.03 eV for predicting no change, but among the metal oxides alone it was hardly better than predicting no change. Barriers for electrons failed the same check (1.6 eV off, no better than no change), and oxynitrides, the interface's own dipole and the other properties are unchecked.", "properties": {"barrier for holes": {"bar": "missed, with an error in a change of 0.63 eV, where 0.5 was allowed and predicting no change gives 1.03", "least_change_taken_as_resolved": "0.65 eV"}}, "failed": {"barrier for electrons": "an error in a change of 1.63 eV, against a bar of 0.50 and 1.60 for predicting no change"}}, "caveats": ["The hybrid's gaps of these glasses can miss those of real films by about 2 eV either way. Silica's is 9.9 eV against a measured 8.9 (Afanas'ev and Stesmans, 2000), and MgO's barriers on GaN are 2.3 eV for holes and 0.1 for electrons, against a measured 1.2 and 2.8 (Supardan and colleagues, 2019)."], "caution": "Some of these results are doubtful; see the notes after them.", "against_photoemission": "This very pair wasn't compared. In the check's SiO₂ on 4H-SiC, the insulator's conduction edge over the channel's valence edge is 0.13 eV above one group's measured value, and the barrier for holes is 0.88 eV above one group's measured value. This design may miss by another amount.", "percent_of_stacks_with_a_gap": 100.0, "channel_gap_ev": 3.137, "values": {"electron_barrier_ev": 2.446, "hole_barrier_ev": 2.586, "insulator_gap_ev": 8.17, "density_g_cm3": 3.149, "optical_permittivity": 2.517}, "standard_errors_of_sampling": {"electron_barrier_ev": 0.164, "hole_barrier_ev": 0.169, "insulator_gap_ev": 0.071, "density_g_cm3": 0.015, "optical_permittivity": 0.016}, "definitions": "The barrier for holes is the channel's valence edge less the insulator's, and that for electrons is the insulator's conduction edge less the channel's. By our own rule, the glass's valence edge passes over one filled level for every 20 anions, which in oxides usually puts it 0.2 to 0.7 eV under the highest, and with nitrogen can put it further. Its conduction edge passes over up to as many empty levels that are spread over fewer than ten atoms.", "notes_on_the_results": {"known_limit": "Against 12 measured cases on GaN and SiC, ten of this method's conduction edges were within about 0.8 eV, as often high as low. MgO's was about 3 eV too low, and that of an oxide of Al and Ti 1.5 eV too high. So a change in the barrier for electrons between insulators was no better than predicting none. "}, "run_times": ["r²SCAN and HSE06 on the channel's crystal in our DFT code (8 atoms): 8 s on 16 vCPUs (Intel Xeon).", "melt, quench and vibrations of the glass with PET-MAD, 6 runs (116 atoms): 2,178 to 2,872 s each on 4 vCPUs (AMD EPYC).", "r²SCAN relaxation of the glass in our DFT code, 6 runs (116 atoms): 149 to 492 s each on 16 vCPUs (AMD EPYC).", "levels of the glass in our DFT code, once with HSE06 and twice with dielectric-dependent PBE0, 6 runs (116 atoms): 288 to 485 s each on 16 vCPUs (AMD EPYC, Intel Xeon).", "melt and quench of the insulator on the channel with PET-MAD, 10 runs (296 atoms): 1,077 to 1,782 s each on 16 vCPUs (AMD EPYC).", "r²SCAN relaxation of the stack in our DFT code, 10 runs (392 atoms): 260 to 759 s each on 16 vCPUs (AMD EPYC, Intel Xeon)."]}